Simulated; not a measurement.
{"material": "amorphous Ti₆₉Al₂₅B₆", "nominal_atomic_percent": {"Al": 25.0, "B": 6.0, "Ti": 69.0}, "how_its_cells_were_made": "The learned potential PET-MAD-S 1.6 cooled 6 melts of about 100 atoms (starting temperature 2900 to 3100 K) at 79 to 250 K/ps, with its pressure corrected to DFT's, to 45% of their starting temperature, and then to 300 K in a few ps. VASP, in r²SCAN at one k-point, without spin, then relaxed each glass's atoms and volume at 0 K. So fast a quench leaves more disorder than a real glass has, and the composition may really crystallise or unmix.", "cell": "Number 5 of 6. One cell's values scatter about the glass's.", "atoms_in_the_cell": {"Al": 24, "B": 6, "Ti": 67}, "structure": {"method": "A learned potential's quench, relaxed in r²SCAN by VASP.", "cubic_cell_side_angstrom": 11.635, "positions_angstrom": {"Al": [[10.6, 5.5, 7.07], [2.86, 6.6, 4.37], [1.06, 0.99, 0.25], [5.59, 9.82, 1.0], [1.15, 7.89, 9.49], [7.65, 7.6, 9.19], [9.03, 0.46, 0.17], [2.74, 9.14, 7.75], [3.84, 2.21, 7.45], [5.26, 8.77, 8.72], [1.2, 5.21, 9.5], [9.62, 8.1, 4.44], [6.29, 3.45, 7.98], [10.04, 8.12, 0.57], [11.31, 1.58, 7.1], [7.43, 5.32, 2.43], [2.12, 2.07, 2.45], [3.52, 11.41, 4.3], [6.66, 3.41, 5.29], [6.45, 0.82, 7.39], [5.71, 3.03, 2.76], [11.19, 10.57, 0.41], [0.13, 10.8, 7.77], [0.24, 8.54, 3.13]], "B": [[2.0, 10.42, 0.57], [6.72, 8.39, 6.98], [9.5, 4.85, 10.53], [4.26, 8.25, 4.25], [8.82, 11.16, 9.75], [4.51, 0.64, 6.16]], "Ti": [[3.55, 6.67, 8.94], [8.42, 5.03, 8.58], [7.34, 3.85, 10.88], [10.06, 6.29, 2.52], [11.04, 10.42, 5.08], [8.14, 1.69, 9.44], [5.36, 5.51, 4.25], [11.29, 5.62, 0.07], [5.7, 7.61, 11.19], [1.76, 4.14, 4.48], [2.19, 9.18, 5.03], [1.04, 8.35, 0.44], [1.49, 3.55, 7.05], [1.19, 11.02, 2.71], [3.59, 0.27, 11.29], [3.86, 2.78, 0.47], [5.42, 5.03, 0.64], [9.19, 11.57, 7.34], [6.94, 7.69, 4.8], [3.84, 2.43, 4.72], [10.72, 3.58, 9.08], [9.0, 7.98, 6.98], [10.31, 6.74, 9.42], [10.84, 1.17, 2.27], [2.34, 0.05, 6.65], [8.18, 6.32, 11.55], [1.69, 6.4, 7.06], [3.96, 4.84, 6.57], [6.23, 0.77, 4.58], [5.77, 5.61, 9.38], [3.54, 3.97, 9.43], [7.96, 10.16, 5.27], [7.5, 11.58, 2.3], [1.33, 3.65, 0.18], [3.09, 9.21, 2.22], [3.46, 9.13, 10.89], [5.03, 10.09, 6.25], [8.75, 5.39, 4.91], [2.98, 6.16, 11.63], [0.04, 6.33, 4.8], [7.65, 8.01, 2.1], [0.98, 1.5, 4.73], [0.06, 8.34, 6.93], [6.71, 5.92, 6.74], [5.33, 2.0, 9.97], [9.37, 0.95, 4.69], [7.51, 10.09, 8.29], [9.61, 10.13, 2.64], [4.57, 7.44, 6.33], [10.83, 3.59, 5.16], [8.59, 2.84, 2.88], [4.73, 0.5, 2.08], [4.76, 7.18, 2.19], [10.3, 9.45, 9.59], [6.68, 1.72, 0.61], [11.37, 3.89, 2.54], [8.79, 2.78, 6.87], [10.79, 0.8, 9.76], [3.39, 4.57, 2.38], [8.03, 9.55, 11.33], [5.71, 9.8, 3.59], [1.27, 6.23, 2.17], [1.82, 1.7, 9.32], [4.02, 11.42, 8.69], [1.49, 10.65, 9.97], [6.21, 11.14, 10.37], [10.04, 3.05, 0.16]]}}, "density": {"method": "The volume that VASP's r²SCAN gave after the learned potential's quench.", "known_error": "Against 31 measured amorphous metals it was 3% high on average, and its root-mean-square error in a change was 9%.", "g_per_cm3": 4.13}, "resistivity": {"method": "Calculated by the Kubo–Greenwood formula, in r²SCAN without spin, by our plane-wave PAW DFT code, at 500 eV on a shifted 3×3×3 mesh. The formula's delta function is broadened to a half-width of 0.1 eV at 1/e of its height. The conductivity is averaged over the axes. The structure is VASP's relaxed one, with no thermal motion, so the temperature enters only by the Fermi function. Spin–orbit coupling, localisation beyond the cell, and a real sample's impurities, voids and surfaces are left out.", "known_error": "It narrowly missed our bar on 93 measured amorphous metals with under 40% of Mn, Fe and Co. It was about 10% low on average, and the root-mean-square error of the logarithm was 26% (32% among films), against 53% for one constant. By a split made afterwards, the 71 that are based on transition metals give 21% against 28%, with 83% of clearly different pairs in the right order, where our bar is 85%. All ten that measure over 300 µΩ cm came out at 0.4 to 0.7 of that. Only one of the 93 held nitrogen, and none was a boride or phosphide of an early transition metal.", "cautions": ["Some of these results are doubtful; see the notes after them."], "at_300_k_microohm_cm": 219.0, "at_other_broadenings_microohm_cm": {"0.05 eV": 228.0, "0.2 eV": 214.0, "0.4 eV": 198.0}, "notes_on_the_results": {"cautions": ["In this cell, Bragg reflections are stronger than in most of our glasses, and such partial order can lower the resistivity.", "In this cell, the program found no broadening at which the conductivity is level at 300 K.", "The ten checked alloys that were calculated at over 200 µΩ cm came out at 0.5 to 1.4 of their measured values, and mostly too low."]}}, "density_of_states": {"method": "Our sums over the same levels, in r²SCAN without spin, by our plane-wave PAW DFT code, each broadened by exp(−x²/s²) with s = 0.15 eV, and counting both spins.", "known_error": "It wasn't checked against measurements. A measured Sommerfeld coefficient is larger than the bare one, by the electrons' coupling to vibrations and spins.", "at_the_fermi_level_per_ev_and_atom": 0.91}, "run_times": ["r²SCAN ground state and Kubo–Greenwood sums in our DFT code (97 atoms): 216 s on 16 vCPUs (AMD EPYC)."]}